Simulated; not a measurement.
{"formula": "PaSiO4", "space_group": "I4_1/amd", "property": "Bader charges", "method": {"name": "r²SCAN, with Bader's analysis of the density", "program": "our DFT code", "known_error": "In our tests on over 100 crystals, our DFT code's and VASP's mean charges of an element differed by 0.01 e in the median, and by about 0.3 e at most, in perchlorates, where our DFT code's match a calculation with all the electrons."}, "notes": ["A Bader charge is not an oxidation state: in a salt it's usually smaller, and in an alloy it also counts how the atoms share the space.", "Our own script averages the atoms' charges, and gives any maximum of the density on a bond between two like atoms of a non-metal or metalloid to those atoms.", "The values leave out spin–orbit coupling.", "The remaining notes are on the crystal's structure and ground state.", "Few compounds of Pa have been made, so a missing competing phase is likelier than usual.", "A partly filled 5f shell has several states in r²SCAN, and a calculation can end in one that is up to 0.1 eV per atom above the lowest, with another gap and another ranking of the magnetic orders.", "r²SCAN puts the filled 5f levels of protactinium too high and the empty ones too low, so the real gap may be much wider than r²SCAN's, as it was by 1.5 to 2 eV in our tests of three dioxides.", "r²SCAN can choose the wrong magnetic order, or give one to a crystal that really has none."], "caution": "The crystal's structure or ground state is in some doubt; see the notes after the results.", "structure": {"origin_choice": 2, "cell": {"a": 7.05, "c": 6.314}, "sites": [["Pa", "4a", 0, 0.75, 0.125], ["Si", "4b", 0, 0.25, 0.375], ["O", "16h", 0, 0.0719, 0.2089]], "relaxed_in": "r²SCAN", "starting_structure": "a guess, made by putting other elements into another crystal's structure, and relaxing or resizing it with learned potentials"}, "values": {"mean_charges_e": {"Pa": 2.8, "Si": 3.31, "O": -1.53}, "mean_basin_volumes_Å3": {"Pa": 16.3, "Si": 2.8, "O": 14.8}}, "ground_state": {"method": "r²SCAN", "program": "our DFT code", "energy_above_hull_meV_per_atom": 13, "magnetic_order": "antiferromagnetic"}, "notes_on_the_results": {"notes": ["The remaining notes are on the crystal's structure and ground state.", "The ground state's moments on protactinium are the spins alone, without the orbital moments that spin–orbit coupling brings. The real moments on protactinium, and their order, may be quite different, or they may vanish."]}, "run_times": {"this_property": ["Our DFT code, r²SCAN single point with Bader charges (24 atoms, 144 k-points, spin-polarised): 5.9 min on 16 vCPUs (Intel Xeon)."]}}